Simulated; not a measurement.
{"series": "Monolayers with Co on the site of a cation beside a vacancy on the site of an anion", "what_changes": "the host", "about": "These values are gathered from the members' own records, and the series may have further members that aren't given here. A pair of members is compared in the methods that have both. The methods disagree on it if two put it in opposite orders, each by more than any stated margin, and it's otherwise too close to tell if one is within that margin. Signs are counted likewise. A percentage is null where the mean size is within the margin. Agreement between methods doesn't show that they're right.", "quantities": [{"quantity": "the neutral defect's formation energy, with every element from its own phase, in eV", "methods_and_checks": ["Plane-wave DFT, of single defects or pairs in free-standing monolayers, in cells of 72 to 252 sites at Γ, with no spin–orbit coupling. Each charge's lowest shape and spin was searched for, and charged cells are corrected to a lone defect. HSE06, r²SCAN+rVV10 and rev-vdW-DF2 are relaxed on their own lattices. The screened hybrid, whose exact exchange follows the sheet's screening, is a single point on HSE06's structure. X_Y is X on a site of Y, v a vacancy, ad an adatom and i an interstitial. The levels missed their lab check, by about 15% of the gap against 12 that were measured on substrates, and ordered those no better than chance. HSE06's type of doping was right in 24 of 26 cases. No formation energy was checked against a measurement."], "members": [{"member": "Co_Mo–v_S in MoS₂", "note": "Its reservoir is a metal that HSE06 suits poorly.", "HSE06": 5.53, "r²SCAN+rVV10": 5.25, "rev-vdW-DF2": 4.95}, {"member": "Co_W–v_S in WS₂", "note": "Its reservoir is a metal that HSE06 suits poorly.", "HSE06": 5.67, "r²SCAN+rVV10": 5.32, "rev-vdW-DF2": 5.03}, {"member": "Co_W–v_Se in WSe₂", "note": "Its reservoir is a metal that HSE06 suits poorly.", "HSE06": 4.89, "r²SCAN+rVV10": 4.56, "rev-vdW-DF2": 4.2}, {"member": "Co_Mo–v_Se in MoSe₂", "note": "Its reservoir is a metal that HSE06 suits poorly.", "HSE06": 4.91, "r²SCAN+rVV10": 4.73, "rev-vdW-DF2": 4.35}, {"member": "Co_Mo–v_Te in MoTe₂", "note": "Its reservoir is a metal that HSE06 suits poorly.", "HSE06": 3.36, "r²SCAN+rVV10": 3.17, "rev-vdW-DF2": 3.1}, {"member": "Co_Hf–v_S in HfS₂", "note": "Its reservoir is a metal that HSE06 suits poorly.", "HSE06": 5.64, "r²SCAN+rVV10": 6.69, "rev-vdW-DF2": 6.7}, {"member": "Co_Pt–v_Se in PtSe₂", "note": "Its reservoir is a metal that HSE06 suits poorly.", "HSE06": 2.44, "r²SCAN+rVV10": 2.63, "rev-vdW-DF2": 2.33}, {"member": "Co_Pt–v_S in PtS₂", "note": "Its reservoir is a metal that HSE06 suits poorly.", "HSE06": 2.3, "r²SCAN+rVV10": 2.4, "rev-vdW-DF2": 2.18}, {"member": "Co_Pd–v_Se in PdSe₂", "note": "Its reservoir is a metal that HSE06 suits poorly. At the charge 0, r²SCAN+rVV10 has another shape or spin than HSE06, and rev-vdW-DF2 starts from that.", "HSE06": 2.46, "r²SCAN+rVV10": 2.71, "rev-vdW-DF2": 2.74}], "agreement": {"margin": 0.1, "all methods": {"on_each_member's_sign": {"agree": 9, "disagree": 0}, "on_each_pair's_order": {"agree": 32, "disagree": 0, "too_close_to_tell": 4}}, "r²SCAN+rVV10 against HSE06": {"on_each_member's_sign": {"agree": 9, "disagree": 0}, "on_each_pair's_order": {"agree": 32, "disagree": 0, "too_close_to_tell": 4}, "mean_difference": 0.0289, "mean_absolute_difference_as_percent_of_the_mean_size": 7.8, "mean_absolute_difference_in_changes_between_members_as_percent_of_their_mean_size": 27.9}, "rev-vdW-DF2 against HSE06": {"on_each_member's_sign": {"agree": 9, "disagree": 0}, "on_each_pair's_order": {"agree": 32, "disagree": 0, "too_close_to_tell": 4}, "mean_difference": -0.18, "mean_absolute_difference_as_percent_of_the_mean_size": 11.6, "mean_absolute_difference_in_changes_between_members_as_percent_of_their_mean_size": 36.2}}}, {"quantity": "the (+1/0) level, in eV above the middle of each method's own gap", "methods_and_checks": ["Plane-wave DFT, of single defects or pairs in free-standing monolayers, in cells of 72 to 252 sites at Γ, with no spin–orbit coupling. Each charge's lowest shape and spin was searched for, and charged cells are corrected to a lone defect. HSE06, r²SCAN+rVV10 and rev-vdW-DF2 are relaxed on their own lattices. The screened hybrid, whose exact exchange follows the sheet's screening, is a single point on HSE06's structure. X_Y is X on a site of Y, v a vacancy, ad an adatom and i an interstitial. The levels missed their lab check, by about 15% of the gap against 12 that were measured on substrates, and ordered those no better than chance. HSE06's type of doping was right in 24 of 26 cases. No formation energy was checked against a measurement."], "members": [{"member": "Co_Mo–v_S in MoS₂", "note": "HSE06's gap is 2.22 eV.", "HSE06": -0.7, "screened hybrid": -0.62, "r²SCAN+rVV10": -0.63, "rev-vdW-DF2": -0.56}, {"member": "Co_W–v_S in WS₂", "note": "HSE06's gap is 2.36 eV.", "HSE06": -0.82, "screened hybrid": -0.76, "r²SCAN+rVV10": -0.7, "rev-vdW-DF2": -0.64}, {"member": "Co_W–v_Se in WSe₂", "note": "HSE06's gap is 2.08 eV.", "HSE06": -0.75, "screened hybrid": -0.72, "r²SCAN+rVV10": -0.66, "rev-vdW-DF2": -0.58}, {"member": "Co_Mo–v_Se in MoSe₂", "note": "HSE06's gap is 1.98 eV.", "HSE06": -0.69, "screened hybrid": -0.57, "r²SCAN+rVV10": -0.56, "rev-vdW-DF2": -0.51}, {"member": "Co_Mo–v_Te in MoTe₂", "note": "HSE06's gap is 1.57 eV.", "HSE06": -0.55, "screened hybrid": -0.65, "r²SCAN+rVV10": -0.65, "rev-vdW-DF2": -0.52}, {"member": "Co_Hf–v_S in HfS₂", "note": "HSE06's gap is 2.18 eV.", "HSE06": -0.71, "screened hybrid": -0.64, "r²SCAN+rVV10": -0.39, "rev-vdW-DF2": -0.04}, {"member": "Co_Pt–v_Se in PtSe₂", "note": "HSE06's gap is 1.98 eV.", "HSE06": -0.73, "screened hybrid": -0.71, "r²SCAN+rVV10": -0.73, "rev-vdW-DF2": -0.76}, {"member": "Co_Pt–v_S in PtS₂", "note": "HSE06's gap is 2.69 eV.", "HSE06": -0.86, "screened hybrid": -0.88, "r²SCAN+rVV10": -0.88, "rev-vdW-DF2": -0.88}, {"member": "Co_Pd–v_Se in PdSe₂", "note": "HSE06's gap is 2.21 eV. At the charge +1, r²SCAN+rVV10 has another shape or spin than HSE06, and rev-vdW-DF2 starts from that. At the charge 0, r²SCAN+rVV10 has another shape or spin than HSE06, and rev-vdW-DF2 starts from that. At the charge +1 the same atoms were 0.3 eV lower as another defect, in r²SCAN+rVV10's rough search, which isn't counted.", "HSE06": -1.11, "screened hybrid": -1.07, "r²SCAN+rVV10": -1.11, "rev-vdW-DF2": -1.36}], "agreement": {"margin": 0.1, "all methods": {"on_each_member's_sign": {"agree": 8, "disagree": 0, "too_close_to_tell": 1}, "on_each_pair's_order": {"agree": 16, "disagree": 1, "too_close_to_tell": 19}}, "screened hybrid against HSE06": {"on_each_member's_sign": {"agree": 9, "disagree": 0}, "on_each_pair's_order": {"agree": 18, "disagree": 0, "too_close_to_tell": 18}, "mean_difference": 0.0333, "mean_absolute_difference_as_percent_of_the_mean_size": 7.8, "mean_absolute_difference_in_changes_between_members_as_percent_of_their_mean_size": 43.2}, "r²SCAN+rVV10 against HSE06": {"on_each_member's_sign": {"agree": 9, "disagree": 0}, "on_each_pair's_order": {"agree": 16, "disagree": 1, "too_close_to_tell": 19}, "mean_difference": 0.0678, "mean_absolute_difference_as_percent_of_the_mean_size": 12.3, "mean_absolute_difference_in_changes_between_members_as_percent_of_their_mean_size": 81.2}, "rev-vdW-DF2 against HSE06": {"on_each_member's_sign": {"agree": 8, "disagree": 0, "too_close_to_tell": 1}, "on_each_pair's_order": {"agree": 18, "disagree": 1, "too_close_to_tell": 17}, "mean_difference": 0.119, "mean_absolute_difference_as_percent_of_the_mean_size": 24.1, "mean_absolute_difference_in_changes_between_members_as_percent_of_their_mean_size": 160.1}}}, {"quantity": "the (0/-1) level, in eV above the middle of each method's own gap", "methods_and_checks": ["Plane-wave DFT, of single defects or pairs in free-standing monolayers, in cells of 72 to 252 sites at Γ, with no spin–orbit coupling. Each charge's lowest shape and spin was searched for, and charged cells are corrected to a lone defect. HSE06, r²SCAN+rVV10 and rev-vdW-DF2 are relaxed on their own lattices. The screened hybrid, whose exact exchange follows the sheet's screening, is a single point on HSE06's structure. X_Y is X on a site of Y, v a vacancy, ad an adatom and i an interstitial. The levels missed their lab check, by about 15% of the gap against 12 that were measured on substrates, and ordered those no better than chance. HSE06's type of doping was right in 24 of 26 cases. No formation energy was checked against a measurement."], "members": [{"member": "Co_Mo–v_S in MoS₂", "note": "HSE06's gap is 2.22 eV. At the charge -1, r²SCAN+rVV10 has another shape or spin than HSE06, and rev-vdW-DF2 starts from that.", "HSE06": 0.32, "screened hybrid": 0.4, "r²SCAN+rVV10": 0.38, "rev-vdW-DF2": 0.54}, {"member": "Co_W–v_S in WS₂", "note": "HSE06's gap is 2.36 eV.", "HSE06": 0.23, "screened hybrid": 0.33, "r²SCAN+rVV10": 0.35, "rev-vdW-DF2": 0.36}, {"member": "Co_W–v_Se in WSe₂", "note": "HSE06's gap is 2.08 eV.", "HSE06": 0.2, "screened hybrid": 0.25, "r²SCAN+rVV10": 0.26, "rev-vdW-DF2": 0.38}, {"member": "Co_Mo–v_Se in MoSe₂", "note": "HSE06's gap is 1.98 eV. At the charge -1, r²SCAN+rVV10 has another shape or spin than HSE06, and rev-vdW-DF2 starts from that.", "HSE06": 0.31, "screened hybrid": 0.34, "r²SCAN+rVV10": 0.27, "rev-vdW-DF2": 0.54}, {"member": "Co_Mo–v_Te in MoTe₂", "note": "HSE06's gap is 1.57 eV.", "HSE06": -0.06, "screened hybrid": 0.17, "r²SCAN+rVV10": 0.1, "rev-vdW-DF2": 0.08}, {"member": "Co_Hf–v_S in HfS₂", "note": "HSE06's gap is 2.18 eV.", "HSE06": 1.12, "screened hybrid": 0.9, "r²SCAN+rVV10": 0.62, "rev-vdW-DF2": 0.25}, {"member": "Co_Pt–v_Se in PtSe₂", "note": "HSE06's gap is 1.98 eV. At the charge -1, r²SCAN+rVV10 has another shape or spin than HSE06, and rev-vdW-DF2 starts from that.", "HSE06": 0.24, "screened hybrid": 0.32, "r²SCAN+rVV10": 0.2, "rev-vdW-DF2": 0.21}, {"member": "Co_Pt–v_S in PtS₂", "note": "HSE06's gap is 2.69 eV. At the charge -1, r²SCAN+rVV10 has another shape or spin than HSE06, and rev-vdW-DF2 starts from that.", "HSE06": 0.32, "screened hybrid": 0.35, "r²SCAN+rVV10": 0.2, "rev-vdW-DF2": 0.2}, {"member": "Co_Pd–v_Se in PdSe₂", "note": "HSE06's gap is 2.21 eV. At the charge 0, r²SCAN+rVV10 has another shape or spin than HSE06, and rev-vdW-DF2 starts from that.", "HSE06": 0.63, "screened hybrid": 0.43, "r²SCAN+rVV10": 0.38, "rev-vdW-DF2": 0.58}], "agreement": {"margin": 0.1, "all methods": {"on_each_member's_sign": {"agree": 8, "disagree": 0, "too_close_to_tell": 1}, "on_each_pair's_order": {"agree": 8, "disagree": 6, "too_close_to_tell": 22}}, "screened hybrid against HSE06": {"on_each_member's_sign": {"agree": 8, "disagree": 0, "too_close_to_tell": 1}, "on_each_pair's_order": {"agree": 17, "disagree": 0, "too_close_to_tell": 19}, "mean_difference": 0.02, "mean_absolute_difference_as_percent_of_the_mean_size": 29.7, "mean_absolute_difference_in_changes_between_members_as_percent_of_their_mean_size": 45.5}, "r²SCAN+rVV10 against HSE06": {"on_each_member's_sign": {"agree": 8, "disagree": 0, "too_close_to_tell": 1}, "on_each_pair's_order": {"agree": 18, "disagree": 0, "too_close_to_tell": 18}, "mean_difference": -0.0611, "mean_absolute_difference_as_percent_of_the_mean_size": 39.4, "mean_absolute_difference_in_changes_between_members_as_percent_of_their_mean_size": 67.1}, "rev-vdW-DF2 against HSE06": {"on_each_member's_sign": {"agree": 8, "disagree": 0, "too_close_to_tell": 1}, "on_each_pair's_order": {"agree": 14, "disagree": 6, "too_close_to_tell": 16}, "mean_difference": -0.0189, "mean_absolute_difference_as_percent_of_the_mean_size": 57.4, "mean_absolute_difference_in_changes_between_members_as_percent_of_their_mean_size": 96.5}}}]}